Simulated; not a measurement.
{"formula": "AgSn2TeSe3", "space_group": "R-3m", "property": "relaxed structure and formation energy", "method": {"name": "r²SCAN+rVV10", "program": "dft"}, "notes": ["A learned potential took the relaxation's first steps, and DFT finished it. No distortion of lower symmetry was looked for, except any that an order of spins or orbitals brings, so the crystal may be unstable against one.", "The values with spin–orbit coupling rest on a further run, with no atom moved. All the others leave it out.", "The hull is built from a list of measured and predicted phases of these elements, in the same method. Most of those were relaxed by a learned potential and then loosely by DFT, which in a few left the potential's cell as it was.", "In our tests the cohesive energies of 22 transition metals missed by 0.4 eV per atom on average, and a compound carries its elements' errors in proportion.", "The states at the Fermi level are averaged over about 0.1 eV.", "A label such as Sn1 counts that element's sites, in the structure's order.", "Our list of phases has no other structure of this formula, so none was compared."], "values": {"formation_energy_eV_per_atom": -0.288, "energy_above_hull_meV_per_atom": 63, "cohesive_energy_eV_per_atom": 3.25, "band_gap_eV": 0.0, "states_at_fermi_level_per_eV_per_atom": 0.42, "unenhanced_sommerfeld_coefficient_mJ_per_K2_per_mol_of_atoms": 1.0, "density_g_per_cm3": 6.11, "volume_Å3_per_atom": 27.56, "magnetic_order": "none", "formation_energy_with_spin_orbit_eV_per_atom": -0.283, "band_gap_with_spin_orbit_eV": 0.0, "states_at_fermi_level_with_spin_orbit_per_eV_per_atom": 0.43, "dimensions_of_bonding": 3, "is_polar": false, "nearest_neighbours_Å": {"Ag–Se": 2.57, "Sn–Se": 2.78, "Ag–Te": 2.85}, "neighbours": {"Ag": "3 Se at 2.57 Å and 1 Te at 2.85 Å [AgSe₃Te, with angles of 99 and 118°]", "Sn1": "6 Se at 2.81 Å [SnSe₆ octahedron, angles 86 to 94°]", "Sn2": "4 Se at 2.78 Å and 2 Te at 2.96 Å [SnSe₄Te₂ octahedron]", "Te": "1 Ag at 2.85 Å and 3 Sn at 2.96 Å", "Se": "1 Ag at 2.57 Å and 3 Sn (2 at 2.78 and 1 at 2.81 Å)"}, "shortest_distances_of_other_pairs_Å": {"Ag–Ag": 3.94}, "lowest_mixture_of_other_formulas": [{"formula": "SnSe2", "space_group": "P-3m1", "share_of_atoms": 0.429, "formation_energy_eV_per_atom": -0.443, "structure_is_from": "the Materials Project"}, {"formula": "AgSnSe2", "space_group": "R-3m", "share_of_atoms": 0.286, "formation_energy_eV_per_atom": -0.357, "structure_is_from": "the Materials Project"}, {"formula": "AgSnTe2", "space_group": "R-3m", "share_of_atoms": 0.286, "formation_energy_eV_per_atom": -0.208, "structure_is_by_analogy": true}], "energy_above_that_mixture_meV_per_atom": 63}, "structure": {"cell": {"a": 8.217, "c": 19.79}, "sites": [["Ag", "6c", 0, 0, 0.4006], ["Sn", "3a", 0, 0, 0], ["Sn", "9d", 0.5, 0, 0.5], ["Te", "6c", 0, 0, 0.2564], ["Se", "18h", 0.1554, 0.8446, 0.0878]], "relaxed_in": "r²SCAN+rVV10", "before_relaxation": {"source": "a calculated one from the Alexandria database", "space_group": "R-3m", "cell": {"a": 8.31, "c": 20.316}, "sites": [["Ag", "6c", 0, 0, 0.3948], ["Sn", "3a", 0, 0, 0], ["Sn", "9d", 0.5, 0, 0.5], ["Te", "6c", 0, 0, 0.2547], ["Se", "18h", 0.1555, 0.8445, 0.0885]]}}, "notes_on_the_results": {"notes": ["Through its 1 Te and 3 Se, Ag shares corners with 12 Sn. Through its 6 Se, Sn1 shares edges with 6 Sn, and corners with 6 Ag. Through its 2 Te and 4 Se, Sn2 shares edges with 6 Sn, and corners with 6 Ag.", "The formation energy is relative to fcc Ag, grey Sn, trigonal Te and trigonal Se.", "No lower state came from starting with parallel spins."], "on_the_method": {"known_error": "On compounds with a large volume per atom in our tests, it missed measured formation enthalpies by 0.06 eV per atom and volumes by 1.7% on average. Its competing phases and elements may have used any of our builds. Put on one zero, their energies agreed within 0.13 meV per atom in nine of ten, but about one magnetic run in fifty ended in another state."}}, "run_times": {"relaxation_and_ground_state": ["The learned potential PET-MAD, first guess at the structure, which DFT may not use (14 atoms): 8 s on 4 vCPUs (AMD EPYC).", "r²SCAN+rVV10 single point, 2 runs (14 atoms): 16 s (108 k-points, light settings) and 48 s (3×3×3 k-mesh, spin-polarised) on 4 vCPUs (Intel Xeon).", "r²SCAN+rVV10 single point, 3 runs (14 atoms): from 14 s to 18 s (both of those: 108 k-points, spin-polarised, light settings) on 16 vCPUs (Intel Xeon), summing to 48 s.", "r²SCAN+rVV10 relaxation (14 atoms, 5×5×5 k-mesh, 7 steps): 24 s on 16 vCPUs (Intel Xeon).", "r²SCAN+rVV10 single point with band energies (14 atoms, 5×5×5 k-mesh, bands at 65 k-points): 22 s on 16 vCPUs (Intel Xeon).", "r²SCAN+rVV10 single point with density of states (14 atoms, 4×4×4 k-mesh, 8×8×8 k-mesh for the density of states): 17 s on 16 vCPUs (Intel Xeon).", "r²SCAN+rVV10+SOC single point with density of states (14 atoms, 4×4×4 k-mesh, 8×8×8 k-mesh for the density of states): 71 s on 16 vCPUs (Intel Xeon).", "Together these used 53 vCPU-minutes."]}}